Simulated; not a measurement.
{"formula": "Cu2O(AsO4)", "space_group": "Pnnm", "property": "electric field gradients and quadrupole couplings", "method": {"name": "r²SCAN", "program": "dft", "known_error": "In our tests on 74 crystals, none a known magnet or with a U, 83 quadrupole couplings lay typically 10% from the measured ones, but small ones can be far off, and in four salts with nearly degenerate d orbitals Fe's Mössbauer splittings were mostly 1.6 to 3 times too large."}, "notes": ["The gradients are for atoms at rest. Vzz is the tensor's principal value of largest size. A coupling is the size of eQVzz/h, for the isotope's tabulated quadrupole moment Q (Stone, IAEA, INDC(NDS)-0833, 2021). A site's number counts its element's sites in the structure's order.", "The gradients are those of the magnetic state, whose order, uneven filling of the orbitals or slight distortion can give a site a gradient or an asymmetry that the structure's symmetry forbids. Where it makes a site's atoms differ, the largest is given. An NQR line leaves out the hyperfine field of that order, which would split it.", "The remaining notes are on the crystal's structure and ground state.", "Without a U, r²SCAN can turn an insulating oxide or halide with moments into a metal.", "r²SCAN can give a metal moments that are too large, or that the real one lacks, and can choose the wrong order."], "caution": "Some of these results are doubtful; see the notes after them.", "structure": {"cell": {"a": 8.163, "b": 8.74, "c": 5.723}, "sites": [["Cu", "4e", 0, 0, 0.2465], ["Cu", "4g", 0.3507, 0.1106, 0], ["As", "4g", 0.2653, 0.7493, 0], ["O", "4g", 0.1277, 0.068, 0], ["O", "4g", 0.3652, 0.575, 0], ["O", "4g", 0.4086, 0.891, 0], ["O", "8h", 0.152, 0.7629, 0.2438]], "relaxed_in": "r²SCAN", "starting_structure": "a calculated one from the Materials Project"}, "values": {"sites": {"Cu1": {"Vzz_1e21_V_per_m2": -14.9, "asymmetry": 0.1, "Vzz_axis": "at 89° to its shortest bond (to O)", "isotope": "63Cu", "quadrupole_coupling_size_MHz": 79.3, "highest_NQR_line_MHz": 39.7}, "Cu2": {"Vzz_1e21_V_per_m2": 10.8, "asymmetry": 0.23, "Vzz_axis": "towards a neighbouring O", "isotope": "63Cu", "quadrupole_coupling_size_MHz": 57.4, "highest_NQR_line_MHz": 29.0}, "As": {"Vzz_1e21_V_per_m2": 7.54, "asymmetry": 0.72, "isotope": "75As", "quadrupole_coupling_size_MHz": 56.7, "highest_NQR_line_MHz": 30.7}, "O1": {"Vzz_1e21_V_per_m2": -16.5, "asymmetry": 0.08, "isotope": "17O", "quadrupole_coupling_size_MHz": 10.2, "highest_NQR_line_MHz": 3.06}, "O2": {"Vzz_1e21_V_per_m2": 11.1, "asymmetry": 0.98, "isotope": "17O", "quadrupole_coupling_size_MHz": 6.9, "highest_NQR_line_MHz": 1.83}, "O3": {"Vzz_1e21_V_per_m2": 11.8, "asymmetry": 0.84, "isotope": "17O", "quadrupole_coupling_size_MHz": 7.33, "highest_NQR_line_MHz": 1.99}, "O4": {"Vzz_1e21_V_per_m2": 12.8, "asymmetry": 0.87, "isotope": "17O", "quadrupole_coupling_size_MHz": 7.93, "highest_NQR_line_MHz": 2.14}}}, "ground_state": {"method": "r²SCAN", "program": "dft", "energy_above_hull_meV_per_atom": 43, "magnetic_order": "antiferromagnetic"}, "notes_on_the_results": {"notes": ["By Löwdin's projections, Cu1's d orbitals hold 9.18 electrons, and dxy + dx²−y² − (dxz + dyz)/2 − dz² is −0.58, with z along the axis of Vzz; Cu2's d orbitals hold 9.15 electrons, and dxy + dx²−y² − (dxz + dyz)/2 − dz² is +0.35, with z along the axis of Vzz. These counts move charge from anions to cations, so they compare only between sites with like neighbours, and to about 0.03 electron. A positive imbalance makes Vzz more positive, but uneven p orbitals, which aren't counted, often outweigh it.", "At As, O1, O2, O3 and O4, a coarser mesh of k-points may change the gradient by up to a quarter, or by 0.04 × 10²¹ V/m² where it is small.", "Where the asymmetry is near 1, Vzz's sign and axis say little.", "The remaining notes are on the crystal's structure and ground state.", "Another structure of this formula, one from the Materials Project in space group P2_1/c, lies 5 meV per atom below the crystal."]}, "run_times": {"this_property": ["r²SCAN single point with electric field gradients, 2 runs (32 atoms, spin-polarised): 3.1 min (175 k-points) and 5.4 min (240 k-points) on 16 vCPUs (Intel Xeon).", "r²SCAN single point (32 atoms, 240 k-points, spin-polarised): 4.9 min on 16 vCPUs (Intel Xeon).", "Together these used 3.6 vCPU-hours."]}}